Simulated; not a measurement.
{"formula": "Mg3Ir2CuIn3", "space_group": "P-62m", "property": "relaxed structure and formation energy", "method": {"name": "r²SCAN", "program": "our DFT code", "known_error": "On alloys and other crystals with few anions or none in our tests, it missed measured formation enthalpies by 0.05 eV per atom and volumes by 1.5% on average. Its competing phases and elements may have used any of our builds. Put on one zero, their energies agreed within 0.13 meV per atom in nine of ten, but about one magnetic run in fifty ended in another state."}, "notes": ["A learned potential took the relaxation's first steps, and DFT finished it. No distortion of lower symmetry was looked for, except any that an order of spins or orbitals brings, so the crystal may be unstable against one.", "The values with spin–orbit coupling rest on a further run, with no atom moved. All the others leave it out. In our tests on six compounds, our DFT code and VASP differed by 0.01 eV per atom on average in the coupling's effect on the formation energy.", "The hull is built from a list of measured and predicted phases of these elements, in the same method. Most of those were relaxed by a learned potential and then loosely by DFT, which in a few left the potential's cell as it was.", "In our tests the cohesive energies of 22 transition metals missed by 0.4 eV per atom on average, and a compound carries its elements' errors in proportion.", "The states at the Fermi level are averaged over about 0.1 eV.", "The formation energy is relative to hcp Mg, fcc Ir, fcc Cu and tetragonal In.", "Our list of phases has no other structure of this formula, so none was compared."], "structure": {"cell": {"a": 7.646, "c": 3.141}, "sites": [["Mg", "3f", 0.3889, 0, 0], ["Ir", "2d", "1/3", "2/3", 0.5], ["Cu", "1a", 0, 0, 0], ["In", "3g", 0.7148, 0, 0.5]], "relaxed_in": "r²SCAN", "before_relaxation": {"source": "a calculated one from the Alexandria database", "space_group": "P-62m", "cell": {"a": 7.709, "c": 3.189}, "sites": [["Mg", "3f", 0.3895, 0, 0], ["Ir", "2d", "1/3", "2/3", 0.5], ["Cu", "1a", 0, 0, 0], ["In", "3g", 0.715, 0, 0.5]]}}, "values": {"formation_energy_eV_per_atom": -0.252, "energy_above_hull_meV_per_atom": 76, "cohesive_energy_eV_per_atom": 3.64, "band_gap_eV": 0.0, "states_at_fermi_level_per_eV_per_atom": 0.37, "unenhanced_sommerfeld_coefficient_mJ_per_K2_per_mol_of_atoms": 0.88, "density_g_per_cm3": 9.04, "volume_Å3_per_atom": 17.67, "magnetic_order": "none", "formation_energy_with_spin_orbit_eV_per_atom": -0.241, "band_gap_with_spin_orbit_eV": 0.0, "states_at_fermi_level_with_spin_orbit_per_eV_per_atom": 0.41, "dimensions_of_bonding": 3, "is_polar": false, "nearest_neighbours_Å": {"Cu–In": 2.69, "Ir–In": 2.75, "Mg–Ir": 2.84}, "neighbours": {"Mg": "4 Ir at 2.84 Å, 6 In (2 at 2.95 and 4 at 3.10 Å), 1 Cu at 2.97 Å and 2 Mg at 3.14 Å", "Ir": "3 In at 2.75 Å, 6 Mg at 2.84 Å and 2 Ir at 3.14 Å", "Cu": "6 In at 2.69 Å, 3 Mg at 2.97 Å and 2 Cu at 3.14 Å", "In": "2 Cu at 2.69 Å, 2 Ir at 2.75 Å, 6 Mg (2 at 2.95 and 4 at 3.10 Å) and 2 In at 3.14 Å [anticuboctahedron]"}, "lowest_mixture_of_other_formulas": [{"formula": "MgIrIn2", "space_group": "Pnma", "share_of_atoms": 0.333, "formation_energy_eV_per_atom": -0.338, "structure_is_by_analogy": true}, {"formula": "Mg2IrIn", "space_group": "P6_3/mmc", "share_of_atoms": 0.333, "formation_energy_eV_per_atom": -0.379, "structure_is_from": "OQMD"}, {"formula": "MgCu4In", "space_group": "F-43m", "share_of_atoms": 0.167, "formation_energy_eV_per_atom": -0.121, "structure_is_from": "the Materials Project"}, {"formula": "MgIrIn", "space_group": "P4_2/mmc", "share_of_atoms": 0.167, "formation_energy_eV_per_atom": -0.412, "structure_is_by_analogy": true}], "energy_above_that_mixture_meV_per_atom": 76}, "notes_on_the_results": {"notes": ["No lower state came from starting with parallel or opposed spins."]}, "run_times": {"relaxation_and_ground_state": ["The learned potential PET-MAD, first guess at the structure, which DFT may not use (9 atoms): 19 s on 4 vCPUs (AMD EPYC).", "Our DFT code, r²SCAN single point, 11 runs: from 9 s (9 atoms, 275 k-points, light settings) to 43 s (18 atoms, 150 k-points, spin-polarised, light settings) on 4 vCPUs (AMD EPYC), summing to 3.8 min.", "Our DFT code, r²SCAN single point (18 atoms, 198 k-points, spin-polarised, light settings): 32 s on 16 vCPUs (AMD EPYC).", "Our DFT code, r²SCAN relaxation (9 atoms, 300 k-points, 6 steps): 26 s on 4 vCPUs (AMD EPYC).", "Our DFT code, r²SCAN relaxation (9 atoms, 784 k-points, 6 steps): 20 s on 16 vCPUs (AMD EPYC).", "Our DFT code, r²SCAN single point with band energies (9 atoms, 325 k-points, bands at 152 k-points): 11 s on 16 vCPUs (AMD EPYC).", "Our DFT code, r²SCAN single point with density of states (9 atoms, 144 k-points, 1,152-point k-mesh for the density of states): 23 s on 4 vCPUs (AMD EPYC).", "Our DFT code, r²SCAN+SOC single point with density of states (9 atoms, 144 k-points, 1,152-point k-mesh for the density of states): 28 s on 16 vCPUs (AMD EPYC).", "Together these used 44 vCPU-minutes."]}}